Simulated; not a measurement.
{"formula": "SmBiO2Br2", "space_group": "P4mm", "property": "relaxed structure and formation energy", "method": {"name": "r²SCAN+rVV10", "program": "Our DFT code, and our DFT code for spin–orbit coupling", "known_error": "On layered crystals in our tests, it missed measured formation enthalpies by 0.08 eV per atom and volumes by 1.9% on average. Its competing phases and elements may have used any of our builds. Put on one zero, their energies agreed within 0.13 meV per atom in nine of ten, but about one magnetic run in fifty ended in another state."}, "notes": ["The values with spin–orbit coupling rest on a further run, with no atom moved. All the others leave it out. In our tests on four compounds of Pb, formation energies lay 0.12 eV per atom below measured enthalpies on average without the coupling, and 0.03 below with it.", "The hull is built from a list of measured and predicted phases of these elements, in the same method. Most of those were relaxed by a learned potential and then loosely by DFT, which in a few left the potential's cell as it was.", "A label such as Br1 counts that element's sites, in the structure's order.", "Our list of phases has no other structure of this formula, so none was compared.", "Sm is calculated as trivalent, with its 4f electrons held in the core, so their moment and levels are left out. Its PAW file is pslibrary's, regenerated with an added f projector that was set by agreement with VASP.", "The gap in r²SCAN+rVV10 is usually too narrow, unless a real 4f level lies inside it.", "With spin–orbit coupling a gap in r²SCAN+rVV10 is usually too narrow, so it needn't be nearer the real one than the gap without."], "structure": {"cell": {"a": 3.936, "c": 7.892}, "sites": [["Sm", "1a", 0, 0, 0], ["Bi", "1b", 0.5, 0.5, 0.306], ["O", "2c", 0.5, 0, 0.1538], ["Br", "1a", 0, 0, 0.5122], ["Br", "1b", 0.5, 0.5, 0.8139]], "relaxed_in": "r²SCAN+rVV10", "before_relaxation": {"source": "a calculated one from the Open Quantum Materials Database", "space_group": "P4mm", "cell": {"a": 3.92, "c": 8.297}, "sites": [["Sm", "1a", 0, 0, 0], ["Bi", "1b", 0.5, 0.5, 0.2968], ["O", "2c", 0.5, 0, 0.147], ["Br", "1a", 0, 0, 0.4943], ["Br", "1b", 0.5, 0.5, 0.8124]]}}, "values": {"formation_energy_eV_per_atom": -2.27, "energy_above_hull_meV_per_atom": 0, "band_gap_eV": 2.71, "gap_is_direct": false, "least_direct_gap_eV": 3.03, "density_g_per_cm3": 7.49, "volume_Å3_per_atom": 20.38, "magnetic_order_without_4f_moments": "none", "formation_energy_with_spin_orbit_eV_per_atom": -2.192, "band_gap_with_spin_orbit_eV": 2.3, "least_direct_gap_with_spin_orbit_eV": 2.58, "dimensions_of_bonding": 2, "is_polar": true, "nearest_neighbours_Å": {"Bi–O": 2.31, "Sm–O": 2.31, "Sm–Br": 3.15, "Bi–Br": 3.22}, "neighbours": {"Sm": "4 O at 2.31 Å, 5 Br (4 at 3.15 and 1 at 3.85 Å) and 4 Bi at 3.68 Å [1 more Br at 4.04 Å]", "Bi": "4 O at 2.31 Å and 4 Br at 3.22 Å", "O": "2 Bi at 2.31 Å and 2 Sm at 2.31 Å", "Br1": "4 Bi at 3.22 Å and 1 Sm at 3.85 Å", "Br2": "4 Sm at 3.15 Å"}, "shortest_distances_of_other_pairs_Å": {"Sm–Sm": 3.94, "Bi–Bi": 3.94}, "lowest_mixture_of_other_formulas": [{"formula": "BiOBr", "space_group": "P4/nmm", "share_of_atoms": 0.5, "formation_energy_eV_per_atom": -1.293, "structure_is_from": "the Materials Project"}, {"formula": "SmOBr", "space_group": "P4/nmm", "share_of_atoms": 0.5, "formation_energy_eV_per_atom": -3.247, "structure_is_from": "the Materials Project"}], "energy_above_that_mixture_meV_per_atom": 0}, "notes_on_the_results": {"notes": ["DFT reaches this structure both by itself and after a learned potential has taken the relaxation's first steps. No distortion of lower symmetry was looked for, except any that an order of spins or orbitals brings, so the crystal may be unstable against one.", "Through its 4 O and 5 Br, Sm shares faces with 4 Sm, edges with 4 Bi, and corners with 4 Sm and 4 Bi. Through its 4 O and 4 Br, Bi shares faces with 4 Bi, edges with 4 Sm, and corners with 4 Sm and 4 Bi.", "The strongest bonds, judged by their lengths, form layers, and the shortest contact between those is Br–Br at 3.66 Å.", "The formation energy is relative to rhombohedral Sm (with weak antiferromagnetic 5d moments in r²SCAN+rVV10; another order or stacking of that metal may lie slightly lower), rhombohedral Bi, O₂ molecules and solid Br₂.", "Formation energies here have false steps from one lanthanide to the next. In our tests against measurement, and relative to La₂O₃, the sesquioxides in plain r²SCAN are bound too weakly by 0.4 eV for each Pr, 0.25 for Nd and 0.1 for Sm, and too strongly for Tb to Tm. The steps are smaller in alloys. The energy above the hull mostly cancels these steps. These calculations overstate the lanthanides' contraction. In our r²SCAN tests against measured cells, insulators' volumes were typically 2% too large with Pr or Nd and 1 to 2% too small with Dy to Tm, against 0.5% too large with Y, La or Lu. Sm's empty 4f level may really lie below the conduction band, and narrow the gap.", "No moments survive from a start with parallel spins.", "The band gap is indirect, from R to Z. The least direct gap lies at Z.", "The earlier builds can't add it with PAW files that hold 4f electrons in the core. The two runs' gaps are 2.30 eV with the coupling and 2.71 eV without it, and the gap that is given adds that change to the ground state's own."]}, "run_times": {"relaxation_and_ground_state": ["The learned potential PET-OMat, first guess at the structure, which DFT may not use (6 atoms): 13 s on 4 vCPUs (AMD EPYC).", "Our DFT code, r²SCAN+rVV10 single point, 2 runs (6 atoms, 64 k-points, spin-polarised): 12 to 15 s each on 4 vCPUs (Intel Xeon).", "Our DFT code, r²SCAN+rVV10 relaxation, 5 runs (6 atoms): from 10 s (64 k-points, 2 steps) to 27 s (64 k-points, 9 steps) on 4 vCPUs (Intel Xeon), summing to 94 s.", "Our DFT code, r²SCAN+rVV10 single point with band energies, 3 runs (6 atoms, 64 k-points): from 12 s (bands at 21 k-points) to 20 s (bands at 71 k-points) on 4 vCPUs (Intel Xeon), summing to 44 s.", "Our DFT code, r²SCAN+rVV10 single point with band energies (6 atoms, 75 k-points, bands at 12 k-points): 10 s on 4 vCPUs (Intel Xeon).", "Our DFT code, r²SCAN+rVV10+SOC single point with band energies (6 atoms, 75 k-points, bands at 12 k-points, with a search for the band edges over many further k-points): 36 s on 4 vCPUs (Intel Xeon).", "Together these used 15 vCPU-minutes."]}}